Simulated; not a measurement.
{"formula": "K3Pm2TmSe6", "space_group": "C2/m", "property": "relaxed structure and formation energy", "method": {"name": "r²SCAN+rVV10", "program": "our DFT code"}, "notes": ["A learned potential took the relaxation's first steps, and DFT finished it. No distortion of lower symmetry was looked for, except any that an order of spins or orbitals brings, so the crystal may be unstable against one.", "The hull is built from a list of measured and predicted phases of these elements, in the same method. Most of those were relaxed by a learned potential and then loosely by DFT, which in a few left the potential's cell as it was.", "The density takes Pm's mass number as 145.", "A label such as K1 counts that element's sites, in the structure's order.", "The formation energy is relative to bcc K, double hcp Pm, hcp Tm (taken without spin, though weak 5d moments would lower that metal by about 25 meV per atom in r²SCAN with 4f frozen) and trigonal Se.", "Our list of phases has no other structure of this formula, so none was compared.", "Pm and Tm are calculated as trivalent, with their 4f electrons held in the core, so those moments and levels are left out. Their PAW files are pslibrary's, regenerated with an added f projector that was set by agreement with VASP.", "Holding 4f in the core leaves false steps in formation energy from one lanthanide to the next. The energy above the hull mostly cancels these steps. A frozen 4f shell overstates the lanthanides' contraction. In our r²SCAN tests against measured cells, insulators' volumes were typically 2% too large with Pr or Nd and 1 to 2% too small with Dy to Tm, against 0.5% too large with Y, La or Lu. Tm's empty 4f level may really lie below the conduction band, and narrow the gap.", "Promethium has no stable isotope, so this crystal is radioactive.", "The gap in r²SCAN+rVV10 is usually too narrow, unless a real 4f level lies inside it."], "values": {"formation_energy_eV_per_atom": -2.041, "energy_above_hull_meV_per_atom": 4, "band_gap_eV": 2.19, "gap_is_direct": false, "least_direct_gap_eV": 2.64, "density_g_per_cm3": 4.97, "volume_Å3_per_atom": 29.24, "magnetic_order_without_4f_moments": "none", "dimensions_of_bonding": 3, "is_polar": false, "nearest_neighbours_Å": {"Tm–Se": 2.85, "Pm–Se": 2.94, "K–Se": 3.26}, "neighbours": {"K1": "6 Se (4 at 3.26 and 2 at 3.33 Å) [KSe₆ octahedron, angles 78 to 102°]", "K2": "6 Se (2 at 3.26, 2 at 3.27 and 2 at 3.32 Å) [KSe₆ octahedron, angles 78 to 101°]", "Pm": "6 Se at 2.94 Å [PmSe₆ octahedron, angles 85 to 94°]", "Tm": "6 Se at 2.85 Å [TmSe₆ octahedron]", "Se1": "1 Tm at 2.85 Å, 2 Pm at 2.94 Å and 3 K (2 at 3.27 and 1 at 3.33 Å)", "Se2": "1 Tm at 2.85 Å, 2 Pm at 2.94 Å and 3 K (2 at 3.26 and 1 at 3.32 Å)"}, "lowest_mixture_of_other_formulas": [{"formula": "KPmSe2", "space_group": "R-3m", "share_of_atoms": 0.667, "formation_energy_eV_per_atom": -2.043, "structure_is_by_analogy": true}, {"formula": "KTmSe2", "space_group": "R-3m", "share_of_atoms": 0.333, "formation_energy_eV_per_atom": -2.048, "structure_is_by_analogy": true}], "energy_above_that_mixture_meV_per_atom": 4}, "structure": {"cell": {"a": 7.32, "b": 12.683, "c": 7.945, "beta": 107.9}, "sites": [["K", "2a", 0, 0, 0], ["K", "4g", 0, 0.3313, 0], ["Pm", "4h", 0, 0.1664, 0.5], ["Tm", "2d", 0, 0.5, 0.5], ["Se", "4i", 0.2468, 0, 0.7105], ["Se", "8j", 0.2317, 0.3382, 0.7099]], "relaxed_in": "r²SCAN+rVV10", "before_relaxation": {"source": "a calculated one from the Alexandria database", "space_group": "C2/m", "cell": {"a": 7.394, "b": 12.807, "c": 8.08, "beta": 107.78}, "sites": [["K", "2a", 0, 0, 0], ["K", "4g", 0, 0.3319, 0], ["Pm", "4h", 0, 0.1665, 0.5], ["Tm", "2d", 0, 0.5, 0.5], ["Se", "4i", 0.2451, 0, 0.7074], ["Se", "8j", 0.2312, 0.3379, 0.7072]]}}, "notes_on_the_results": {"notes": ["Through its 6 Se, Pm shares edges with 3 Pm and 3 Tm. Through its 6 Se, Tm shares edges with 6 Pm. That count leaves out K.", "No moments survive from a start with parallel spins.", "The band gap is indirect, from Γ to the zone-boundary point k = (0, 1, 0). The least direct gap lies at the zone-boundary point k = (0.5, 0.5, −0.5). Here k is in the reciprocal axes of the conventional cell."], "on_the_method": {"known_error": "On compounds with a large volume per atom in our tests, it missed measured formation enthalpies by 0.06 eV per atom and volumes by 1.7% on average. Its competing phases and elements may have used any of our builds. Put on one zero, their energies agreed within 0.13 meV per atom in nine of ten, but about one magnetic run in fifty ended in another state."}}, "run_times": {"relaxation_and_ground_state": ["The learned potential PET-OMat, first guess at the structure, which DFT may not use (12 atoms): 10 s on 4 vCPUs (Intel Xeon).", "Our DFT code, r²SCAN+rVV10 single point (12 atoms, 24 k-points, spin-polarised): 27 s on 4 vCPUs (Intel Xeon).", "Our DFT code, r²SCAN+rVV10 single point (12 atoms, 108 k-points): 22 s on 16 vCPUs (Intel Xeon).", "Our DFT code, r²SCAN+rVV10 relaxation (12 atoms, 24 k-points, 5 steps): 13 s on 16 vCPUs (Intel Xeon).", "Our DFT code, r²SCAN+rVV10 single point with band energies, 2 runs (12 atoms, 30 k-points): 8 s (bands at 47 k-points) and 13 s (bands at 69 k-points) on 16 vCPUs (Intel Xeon).", "Our DFT code, r²SCAN+rVV10 single point with band energies (12 atoms, 30 k-points, bands at 23 k-points): 29 s on 4 vCPUs (Intel Xeon).", "Together these used 19 vCPU-minutes."]}}